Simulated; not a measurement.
{"formula": "Ba2Cu(BO3)2", "space_group": "C2/m", "property": "surface energy and band edges", "of": {"face": "(3 1 -1)", "termination": "O, with B at 0.37 Å beneath it as cut"}, "method": {"name": "r²SCAN on a slab, with HSE06 for the band edges that are marked so", "program": "dft", "known_error": "Magnets with a gap are untested, and on ten faces of other crystals ionisation energies were on average 0.8 eV too low in r²SCAN and 0.4 eV off in HSE06, and up to 1.7 and 1.1 too low."}, "notes": ["The slab was started in the crystal's magnetic order, and no other was tried at the face.", "The band edges are the crystal's own, and leave out the face's states in the gap.", "The moments are sizes, for each element's outermost atoms, however deep those lie. Each is within a sphere whose radius is about 0.4 of its atom's shortest bond, so a change in that bond at the face changes the value by that alone.", "The cut breaks 15.4 Ba–O (2.74 to 3.12 Å) and 3.8 B–O (1.40 Å) bonds per nm², for the two new faces together.", "The slab's atoms weren't shaken in DFT, so any distortion that orders the orbitals at the face may have been missed. In our tests with a U on six faces whose ions have a choice of orbitals, shaking lowered two surface energies, by 12 and 23%.", "The slab is bare and stoichiometric. A learned potential (PET-OMat) chose its cut and starting positions, from which r²SCAN relaxed it, with its middle held. A reconstruction may have been missed.", "The remaining notes are on the crystal's structure and ground state.", "r²SCAN can choose the wrong magnetic order, or give one to a crystal that really has none."], "caution": "Some of these results are doubtful; see the notes after them.", "structure": {"cell": {"a": 10.695, "b": 5.044, "c": 6.171, "beta": 115.59}, "sites": [["Ba", "4i", 0.1945, 0, 0.6961], ["Cu", "2a", 0, 0, 0], ["B", "4i", 0.4816, 0, 0.2233], ["O", "4i", 0.3447, 0, 0.1709], ["O", "8j", 0.0561, 0.2644, 0.255]], "relaxed_in": "r²SCAN", "starting_structure": "a calculated one from the Alexandria database", "slab": {"atoms": 66, "thickness_A": 17.3, "surface_cell": {"a": 6.67, "b": 7.97, "gamma": 102.0}}}, "values": {"surface_energy_J_per_m2": 0.61, "ionisation_energy_eV": 5.16, "electron_affinity_eV": 3.37, "ionisation_energy_hse06_eV": 6.17, "electron_affinity_hse06_eV": 2.29, "gap_at_face_eV": 1.1, "filled_surface_states_above_valence_top_eV": 0.69, "tensile_surface_stress_averaged_over_directions_N_per_m": -0.1, "outer_atoms_move_out_from_slab_middle_A": {"O": -0.23}, "moment_within_spheres_of_topmost_atoms_μB": {"Cu": 0.6}, "their_moment_within_spheres_in_the_crystal_μB": {"Cu": 0.63}}, "ground_state": {"method": "r²SCAN", "program": "dft", "energy_above_hull_meV_per_atom": 6, "magnetic_order": "antiferromagnetic"}, "notes_on_the_results": {"notes": ["Relaxing forms new B–O bonds of 1.41 Å in place of severed ones.", "It moves B atoms by up to 1.0 Å, so the values are of a face that has rearranged, and may no longer end as it was cut.", "The remaining notes are on the crystal's structure and ground state.", "The crystal lies 6 meV per atom above another structure of this formula, one from the Materials Project in space group Pnma.", "Without a U, the gap in r²SCAN of a compound with moments on an open d shell can be several times too narrow."]}, "run_times": {"this_property": ["The learned potential PET-OMat, first guess at the structure, which DFT may not use (22 atoms): 8 s on 4 vCPUs (AMD EPYC).", "The learned potential PET-OMat, screening and relaxations of candidate slabs, 4 runs: from 2.1 min (at most 96 atoms, 1 face) to 6.5 min (at most 96 atoms, 11 faces) on 16 vCPUs (AMD EPYC), summing to 16 min.", "r²SCAN relaxation in a fixed cell, 6 runs (spin-polarised, cell with vacuum): from 36 s (44 atoms, 6 k-points, 5 steps) to 4.0 min (110 atoms, 9 k-points, 7 steps) on 16 vCPUs (Intel Xeon), summing to 12 min.", "r²SCAN single point, 12 runs (spin-polarised): from 7 s (22 atoms, 45 k-points) to 2.3 min (110 atoms, 9 k-points, cell with vacuum) on 16 vCPUs, summing to 9.0 min.", "r²SCAN single point with band energies, 4 runs (spin-polarised): from 6 s (22 atoms, 24 k-points, bands at 1 k-point) to 5.9 min (110 atoms, 9 k-points, bands at 20 k-points, cell with vacuum) on 16 vCPUs, summing to 13 min.", "HSE06 single point with band energies (22 atoms, 24 k-points, bands at 1 k-point, spin-polarised): 37 s on 16 vCPUs (Intel Xeon).", "HSE06 single point, 3 runs (spin-polarised, cell with vacuum): from 81 s (44 atoms, 4 k-points) to 2.3 min (66 atoms, 4 k-points) on 16 vCPUs, summing to 6.0 min.", "Together these used 15 vCPU-hours.", "These runs were for 3 cuts of its faces together."]}}